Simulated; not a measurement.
{"formula": "LaAl3", "space_group": "P6_3/mmc", "property": "relaxed structure and ground state", "method": {"name": "B3LYP", "program": "dft", "in_general": "The crystal is relaxed with density functional theory in a plane-wave PAW code, using B3LYP, a hybrid functional that was fitted to molecules, with a fifth of exact exchange, with spin. DFT starts from a learned potential's guess (PET-MAD or PET-OMat) where that lies near the starting structure, and from the starting structure too where the guess goes far. A few collinear magnetic orders are tried wherever a moment survives, and the relaxation keeps the starting symmetry unless such an order lowers it. All this is at 0 K, for perfectly ordered crystals, without zero-point energy, spin–orbit coupling, a Hubbard U or long-range dispersion forces. Here r²SCAN relaxes each crystal first and searches its magnetic orders. B3LYP then relaxes it again on a coarser k-mesh, and its energy is corrected to the usual mesh by the change that r²SCAN shows between the two. In HSE06, where we tested it, that leaves an error of about 2 meV per atom in an insulator, and up to 20 in a metal. Where both functionals give a crystal no moments and a gap of over 0.15 eV, and r²SCAN shows that the coarser mesh displaces its structure, that is corrected in the same way."}, "notes": ["B3LYP began from r²SCAN's result, and ran on a coarser k-mesh. Its energy is corrected to the usual mesh by the change that r²SCAN shows between the two, which in a metal leaves it uncertain by 5 to 20 meV per atom."], "structure": {"cell": {"a": 6.731, "c": 4.725}, "sites": [["La", "2c", "1/3", "2/3", 0.25], ["Al", "6h", 0.8648, 0.7296, 0.25]], "relaxed_in": "B3LYP", "starting_structure": "a calculated one from the Materials Project", "before_relaxation": {"space_group": "P6_3/mmc", "cell": {"a": 6.695, "c": 4.622}, "sites": [["La", "2c", "1/3", "2/3", 0.25], ["Al", "6h", 0.8645, 0.729, 0.25]]}}, "values": {"volume_Å3_per_atom": 23.18, "density_g_per_cm3": 3.94, "formation_energy_eV_per_atom": -0.578, "band_gap_eV": 0.0, "magnetic_order": "none"}, "notes_on_the_results": {"notes": ["Relaxed LaAl₃: space group P6_3/mmc, 8 atoms in the primitive cell, 23.18 Å³ per atom, 3.94 g/cm³", "Neighbours: La has 12 Al (6 at 3.30 and 6 at 3.39 Å) [distorted anticuboctahedron]. Al has 6 Al (2 at 2.73 and 4 at 2.84 Å) and 4 La (2 at 3.30 and 2 at 3.39 Å).", "Formation energy: −0.578 eV per atom, from double hcp La (space group P6_3/mmc) and fcc Al (space group Fm-3m).", "Magnetism: no moments.", "r²SCAN had relaxed the crystal to 22.42 Å³ per atom.", "Band gap (B3LYP): none, so it is a metal."]}, "run_times": {"this_calculation": ["r²SCAN single point, 6 runs (8 atoms): from 5 s (216 k-points, spin-polarised, light settings) to 9 s (96 k-points) on 4 vCPUs, summing to 42 s.", "r²SCAN relaxation (8 atoms, 288 k-points, 6 steps): 12 s on 4 vCPUs (AMD EPYC).", "r²SCAN relaxation (8 atoms, 704 k-points, 5 steps): 5 s on 16 vCPUs (AMD EPYC).", "B3LYP relaxation (8 atoms, 96 k-points, 6 steps): 1.9 min on 16 vCPUs (AMD EPYC).", "Together these used 35 vCPU-minutes."]}}